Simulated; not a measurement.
{"formula": "Cd2Ti3O8", "space_group": "C2/m", "property": "effective masses", "method": {"name": "r²SCAN without spin–orbit coupling or phonons, as the bare bands' conductivity masses, averaged over each edge's carriers at 300 K", "program": "The DFT code and BoltzTraP2 26.3.1", "known_error": "In our tests against HSE06 with spin–orbit coupling, r²SCAN's mean masses were 8% off for the electrons of 12 semiconductors and 13% off for the holes of nine, which were mostly too light."}, "notes": ["A carrier's mass is the harmonic mean over directions.", "The distance to the next band is the least at one k-point, among the states within 0.1 eV of the edge.", "Coordinates of k are in the reciprocal axes of the conventional cell.", "The remaining notes are on the crystal's structure and ground state.", "The gap in r²SCAN is typically 20 to 30% too narrow, by our tests."], "values": {"electron_mass_mₑ": 1.8, "electron_masses_by_direction_mₑ": {"along b": 1.1, "at 2° from c": 1.6, "at 2° from the normal to the bc plane": 8.9}, "electron_density_of_states_mass_mₑ": 2.3, "effective_density_of_conduction_states_at_300_K_per_cm3": 8.7e+19, "conduction_bottom_at": "zone-boundary point k = (1, 0, 0)", "distance_to_the_next_conduction_band_eV": 0.47, "hole_mass_mₑ": 2.1, "hole_masses_by_direction_mₑ": {"normal to the bc plane": 1.7, "along b": 1.8, "along c": 3.0}, "hole_density_of_states_mass_mₑ": 5.2, "effective_density_of_valence_states_at_300_K_per_cm3": 2.9e+20, "valence_top_at": "near k = (0.26, 0, 0.22)", "distance_to_the_next_valence_band_eV": 0.01}, "structure": {"cell": {"a": 10.965, "b": 6.047, "c": 5.06, "beta": 111.31}, "sites": [["Cd", "4i", 0.279, 0, 0.8384], ["Ti", "2a", 0, 0, 0], ["Ti", "4h", 0, 0.2664, 0.5], ["O", "4i", 0.1001, 0, 0.4085], ["O", "4i", 0.3963, 0, 0.5521], ["O", "8j", 0.1055, 0.2218, 0.8973]], "relaxed_in": "r²SCAN", "starting_structure": "a calculated one from the Alexandria database"}, "ground_state": {"method": "r²SCAN", "program": "dft", "energy_above_hull_meV_per_atom": 12, "magnetic_order": "none"}, "run_times": {"this_property": ["r²SCAN single point with band energies, 5 runs (13 atoms, 60 k-points): from 4 s (bands at 112 k-points) to 29 s (bands at 320 k-points) on 16 vCPUs, summing to 63 s.", "r²SCAN single point with band energies (13 atoms, 60 k-points, bands at 1 k-point): 11 s on 4 vCPUs (Intel Xeon).", "BoltzTraP2, band interpolation and Boltzmann transport (13 atoms, 6 bands, 623 irreducible k-points): 10 s on 4 vCPUs (Intel Xeon).", "Together these used 18 vCPU-minutes."]}}